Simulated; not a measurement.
{"formula": "Na2Mn(SO4)2", "space_group": "C2/c", "property": "electric field gradients and quadrupole couplings", "method": {"name": "r²SCAN+U (U = 1.7 eV on Mn)", "program": "dft", "known_error": "In our tests on 74 crystals, none a known magnet or with a U, 83 quadrupole couplings lay typically 10% from the measured ones, but small ones can be far off, and in four salts with nearly degenerate d orbitals Fe's Mössbauer splittings were mostly 1.6 to 3 times too large."}, "notes": ["The gradients are for atoms at rest. Vzz is the tensor's principal value of largest size. A coupling is the size of eQVzz/h, for the isotope's tabulated quadrupole moment Q (Stone, IAEA, INDC(NDS)-0833, 2021). A site's number counts its element's sites in the structure's order.", "The gradients are those of the magnetic state, whose order, uneven filling of the orbitals or slight distortion can give a site a gradient or an asymmetry that the structure's symmetry forbids. Where it makes a site's atoms differ, the largest is given. An NQR line leaves out the hyperfine field of that order, which would split it.", "The remaining notes are on the crystal's structure and ground state.", "In our tests on oxides of divalent Mn or Ni, the gap in r²SCAN with a U was mostly too narrow, by up to 1.8 eV.", "r²SCAN+U can choose the wrong magnetic order, or give one to a crystal that really has none."], "caution": "Some of these results are doubtful; see the notes after them.", "structure": {"cell": {"a": 10.067, "b": 8.132, "c": 8.676, "beta": 116.68}, "sites": [["Na", "8f", 0.137, 0.0532, 0.4404], ["Mn", "4e", 0, 0.5789, 0.25], ["S", "8f", 0.1901, 0.2865, 0.1872], ["O", "8f", 0.1111, 0.1277, 0.141], ["O", "8f", 0.1464, 0.3949, 0.0357], ["O", "8f", 0.1464, 0.2389, 0.7308], ["O", "8f", 0.1543, 0.369, 0.3173]], "relaxed_in": "r²SCAN+U (U = 1.7 eV on Mn)", "starting_structure": "a measured one from the Crystallography Open Database"}, "values": {"sites": {"Na": {"Vzz_1e21_V_per_m2": 0.96, "asymmetry": 0.9, "Vzz_axis": "at 54° to its shortest bond (to O)", "isotope": "23Na", "quadrupole_coupling_size_MHz": 2.42, "highest_NQR_line_MHz": 1.36}, "Mn": {"Vzz_1e21_V_per_m2": 3.96, "asymmetry": 0.01, "isotope": "55Mn", "quadrupole_coupling_size_MHz": 31.6, "highest_NQR_line_MHz": 9.47}, "S": {"Vzz_1e21_V_per_m2": -0.51, "asymmetry": 0.28, "isotope": "33S", "quadrupole_coupling_size_MHz": 0.849, "highest_NQR_line_MHz": 0.43}, "O1": {"Vzz_1e21_V_per_m2": 13.3, "asymmetry": 0.09, "isotope": "17O", "quadrupole_coupling_size_MHz": 8.26, "highest_NQR_line_MHz": 2.47}, "O2": {"Vzz_1e21_V_per_m2": 13.9, "asymmetry": 0.06, "isotope": "17O", "quadrupole_coupling_size_MHz": 8.6, "highest_NQR_line_MHz": 2.58}, "O3": {"Vzz_1e21_V_per_m2": 14.0, "asymmetry": 0.08, "isotope": "17O", "quadrupole_coupling_size_MHz": 8.69, "highest_NQR_line_MHz": 2.6}, "O4": {"Vzz_1e21_V_per_m2": 13.6, "asymmetry": 0.26, "isotope": "17O", "quadrupole_coupling_size_MHz": 8.39, "highest_NQR_line_MHz": 2.48}}}, "ground_state": {"method": "r²SCAN+U", "program": "dft", "energy_above_hull_meV_per_atom": 1, "magnetic_order": "antiferromagnetic"}, "notes_on_the_results": {"notes": ["Where the asymmetry is near 1, Vzz's sign and axis say little."]}, "run_times": {"this_property": ["r²SCAN+U single point with electric field gradients (52 atoms, 72 k-points, spin-polarised): 77 s on 16 vCPUs (AMD EPYC)."]}}